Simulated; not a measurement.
{"property": "how strain changes a point defect's energies", "host": "rock-salt TaC", "formula": "TaC", "defect": "Ir on a site of Ta", "symbol": "Ir_Ta", "method": "Plane-wave PAW DFT, in a supercell of 128 sites with 6×6×6 k-points, Methfessel–Paxton smearing of 0.2 eV and the defect's own symmetry, at 0 K and without vibrations, dispersion or spin–orbit coupling. It started on that site and was rattled and relaxed, and no other site was searched. PBEsol relaxed the atoms to 0.005 eV/Å without strain, and to 0.01 at each strain of the series. r²SCAN and RPBE each moved the atoms again, without strain. Each method has its own lattice and elastic constants, and its cutoff's middle is 390 eV in PBEsol, 570 eV in r²SCAN and 390 eV in RPBE. Each relaxed cell was searched for lower electronic states of that symmetry. A strained one starts from the unstrained structure and magnetic order, so another form may come lower under strain. Dipoles come from the stress less the perfect supercell's, averaged over the defect's own symmetry.", "known_error": "On about 4×4×4 k-points the main method (PBEsol, or RPBE in Fe, Co and Ni) missed 63 measured volumes of solutes and vacancies in elemental metals by just over 25% of their mean size on average, with every clear sign right, which narrowly fails a mark that was set beforehand. It was worst in iron and for both vacancies that were checked, whose contractions came out about twice the measured ones. No compound was checked. The series' departures from straight lines depend on the k-mesh, and are unsure.", "definitions": "Strain and stress are positive in tension. The conventional cell's a lies along x and its b in the plane of x and y, and tensors are listed as xx, yy, zz, yz, xz and xy. The elastic dipole is minus the formation energy's slope in the strain, with the atoms' chemical potentials fixed. The relaxation volume is that energy's slope in the pressure, where 1 Å³ is 6.24 meV/GPa. It's the crystal's change of volume at a fixed number of sites. An atom's listed neighbours are only its nearest, and may leave out bonds that are over about a tenth longer. Under biaxial strain the crystal is a film on the named plane with a free face, and under uniaxial stress a bar along the named direction with free sides, both by linear elasticity.", "notes": [], "host_crystal": {"space_group": "Fm-3m", "a_b_c_Å": {"PBEsol": [4.439, 4.439, 4.439], "r²SCAN": [4.462, 4.462, 4.462], "RPBE": [4.495, 4.495, 4.495]}, "volume_per_atom_Å3": {"PBEsol": 10.93, "r²SCAN": 11.1, "RPBE": 11.36}, "bulk_modulus_GPa": {"PBEsol": 341, "r²SCAN": 336, "RPBE": 310}, "elastic_constants_in_PBEsol_GPa": {"C11": 774, "C12": 125, "C44": 185}}, "structure_in_PBEsol": {"point_group_within_0.04_Å": "m-3m", "in_words": "One Ir has 6 C at 2.21 Å, and lies on a site of Ta, which in the perfect crystal has 6 neighbours at a mean 2.22 Å.", "nearest_atoms_Å": ["Ir 0.00 0.00 0.00", "C 2.21 0.00 0.00", "C 0.00 0.00 -2.21", "C 0.00 0.00 2.21", "C 0.00 -2.21 0.00", "C 0.00 2.21 0.00", "C -2.21 0.00 0.00"]}, "Bader_charges_and_volumes_in_PBEsol": "Ir +0.52 e and 13.8 Å³; the perfect host's C -1.86 e and 10.9 Å³; the perfect host's Ta +1.86 e and 10.9 Å³", "elastic_dipole_eV": {"PBEsol": [-1.9, -1.9, -1.9, 0.0, 0.0, 0.0], "r²SCAN": [-1.3, -1.3, -1.3, 0.0, 0.0, 0.0], "RPBE": [-1.3, -1.3, -1.3, 0.0, 0.0, 0.0]}, "relaxation_volume_Å3": {"PBEsol": -0.9, "r²SCAN": -0.6, "RPBE": -0.6}, "slopes_of_the_formation_energy": {"meV_per_%_of_biaxial_strain": {"(0 0 1)": {"PBEsol": 31, "r²SCAN": 22, "RPBE": 21}}, "meV_per_%_of_strain_under_uniaxial_stress": {"[1 0 0]": {"PBEsol": 13, "r²SCAN": 9, "RPBE": 9}}}, "agreement_of_the_methods": "Each of the defect's volumes and slopes has 3 methods. Of the 3 that aren't close to zero, they agree on every sign, and their range is a median 34% of the largest size.", "series_in_PBEsol": {"hydrostatic_pressure": {"volume_change_%": [-1.5, 0.0, 1.5], "pressure_GPa": [5.29, 0.0, -4.95], "defect": {"change_in_formation_energy_meV": [-30, 0, 26], "mean_distance_from_Ir_to_its_6_nearest_C_Å": [2.2, 2.211, 2.223]}}, "biaxial_strain_on_(0 0 1)": {"strain_%": [-2.0, -1.0, 0.0, 1.0, 2.0], "stress_GPa": [-19.39, -9.12, 0.0, 8.07, 15.18], "volume_change_per_unit_strain": 1.68, "defect": {"change_in_formation_energy_meV": [-84, -35, 0, 29, 49], "mean_distance_from_Ir_to_its_6_nearest_C_Å": [2.186, 2.199, 2.211, 2.224, 2.237]}}, "uniaxial_stress_along_[1 0 0]": {"strain_%": [-1.0, 0.0, 1.0], "stress_GPa": [-7.78, 0.0, 7.0], "volume_change_per_unit_strain": 0.72, "defect": {"change_in_formation_energy_meV": [-13, 0, 12], "mean_distance_from_Ir_to_its_6_nearest_C_Å": [2.206, 2.211, 2.217]}}}, "run_times": ["PBEsol relaxation, in the DFT code (128 atoms): 88 s on 32 vCPUs (AMD EPYC).", "PBEsol relaxation and search for lower states of the perfect supercell, in the DFT code (128 atoms): 142 s on 32 vCPUs (Intel Xeon).", "PBEsol relaxation and search for lower states, in the DFT code (128 atoms): 1,432 s on 32 vCPUs (AMD EPYC).", "PBEsol relaxations and searches for lower states under strain of the perfect supercell, in the DFT code, 3 runs (128 atoms): 517 to 1,836 s each on 32 vCPUs (AMD EPYC, Intel Xeon).", "PBEsol relaxations and searches for lower states under strain, in the DFT code, 3 runs (128 atoms): 3,080 to 5,752 s each on 32 vCPUs (AMD EPYC, Intel Xeon).", "PBEsol relaxations and searches for lower states under strain, in the DFT code, in which at least one calculation stopped for want of memory, 2 runs (128 atoms): 680 to 805 s each on 32 vCPUs (AMD EPYC, Intel Xeon).", "r²SCAN relaxation and search for lower states of the perfect supercell, in the DFT code (128 atoms): 641 s on 32 vCPUs (Intel Xeon).", "r²SCAN relaxation and search for lower states, in the DFT code (128 atoms): 1,331 s on 32 vCPUs (AMD EPYC 9755).", "RPBE relaxation and search for lower states of the perfect supercell, in the DFT code (128 atoms): 167 s on 32 vCPUs (Intel Xeon).", "RPBE relaxation and search for lower states, in the DFT code (128 atoms): 555 s on 32 vCPUs (AMD EPYC 9755)."]}